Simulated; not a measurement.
{"formula": "La2Ti2O7", "space_group": "Fd-3m", "property": "spin–orbit splittings at the band edges", "method": {"name": "r²SCAN with spin–orbit coupling", "program": "dft", "known_error": "In our tests on 11 semiconductors with no atom heavier than tellurium, r²SCAN's split-off energies were typically 5% under the measured ones (in Carrier and Wei, arXiv:cond-mat/0403409), while its gaps are usually too narrow, and its spin splittings have had only one test against measurement (Sakano et al., arXiv:1205.3005)."}, "notes": ["The bands, and so the gap, were made self-consistent with spin–orbit coupling, with no atom moved.", "The crystal has an inversion, which with time reversal keeps every level twofold, so no band's spins are split.", "The remaining notes are on the crystal's structure and ground state.", "In a wide-gap oxide of Ti, V, Nb, Ta, Mo or W, the gap in r²SCAN is typically 0 to 15% below the measured edge of absorption, by our tests."], "caution": "The crystal's structure or ground state is in some doubt; see the notes after the results.", "values": {"r²SCAN_gap_without_the_coupling_eV": 3.27, "r²SCAN_gap_with_the_coupling_eV": 3.26, "valence_top_at": "Γ", "conduction_bottom_at": "Γ", "valence_split_off_energy_eV": 0.031, "valence_spin_splitting_meV": 0, "valence_spin_splitting_coefficient_α_eV_Å": 0, "conduction_spin_splitting_meV": 0, "conduction_spin_splitting_coefficient_α_eV_Å": 0}, "measured": ["Measured on La2Ti2O7 (monoclinic perovskite, P21): band gap 3.8 eV.", "Measured on La2Ti2O7 (P21): optical gap 4.0 eV."], "structure": {"origin_choice": 2, "cell": {"a": 10.428}, "sites": [["La", "16c", 0, 0, 0], ["Ti", "16d", 0.5, 0.5, 0.5], ["O", "8a", 0.125, 0.125, 0.125], ["O", "48f", 0.428, 0.125, 0.125]], "relaxed_in": "r²SCAN", "starting_structure": "a calculated one from the Open Quantum Materials Database"}, "ground_state": {"method": "r²SCAN", "program": "dft", "energy_above_hull_meV_per_atom": 62, "magnetic_order": "none"}, "notes_on_the_results": {"notes": ["Without the coupling, the valence edge at Γ is a threefold level. With it, the edge there is fourfold, counting spins, and a twofold level lies 31 meV lower, which is the split-off energy.", "Without the coupling, the conduction edge isn't a threefold level that lies clear of the other bands, so it gets no split-off energy.", "The remaining notes are on the crystal's structure and ground state.", "The crystal lies 62 meV per atom above another structure of this formula, a measured one (COD 1001022) in space group P2_1."]}, "run_times": {"this_property": ["r²SCAN+SOC single point with band energies (22 atoms, 3×3×3 k-mesh, with a search for the band edges over many further k-points): 13 s on 16 vCPUs (AMD EPYC)."]}}